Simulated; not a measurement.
{"formula": "Ba3CaTe4", "space_group": "Cmmm", "property": "refractive index and optical absorption", "method": {"name": "r²SCAN+rVV10 by independent particles, moved to HSE06's gap, without excitons, local fields, phonons or spin–orbit coupling", "program": "dft", "known_error": "In our tests on 54 crystals with direct gaps over 1.2 eV, it missed the refractive index measured below the gap by 3% on average, while Abbe numbers were about a quarter too high, and absorption near the edge was often only half the measured."}, "notes": ["If p, d or f levels of Te form a band edge, spin–orbit coupling mixes them, which can brighten a weak or forbidden transition, though not one that parity forbids, and can shrink the spread between polarisations.", "The onsets share the error of HSE06's gap. In our tests on 150 semiconductors to which it gave 1 to 4 eV, HSE06 missed the measured gap by 0.3 eV on average, and was up to about 1 eV too narrow in ionic ones.", "The remaining notes are on the crystal's structure and ground state.", "The gap in r²SCAN+rVV10 is typically 20 to 30% too narrow, by our tests.", "With spin–orbit coupling a gap in r²SCAN+rVV10 is usually too narrow, so it needn't be nearer the real one than the gap without."], "caution": "Some of these results are doubtful; see the notes after them.", "structure": {"cell": {"a": 9.707, "b": 13.72, "c": 4.851}, "sites": [["Ba", "2a", 0, 0, 0], ["Ba", "4f", 0.25, 0.25, 0.5], ["Ca", "2b", 0.5, 0, 0], ["Te", "4h", 0.2665, 0, 0.5], ["Te", "4i", 0, 0.2587, 0]], "relaxed_in": "r²SCAN+rVV10", "starting_structure": "a calculated one from the Alexandria database"}, "values": {"refractive_index_at_long_wavelengths": 2.37, "electronic_permittivity": 5.59, "refractive_index_at_589_nm": 2.58, "refractive_index_at_589_nm_by_polarisation": {"along a": 2.59, "along b": 2.58, "along c": 2.58}, "birefringence_at_long_wavelengths": 0.005, "birefringence_at_589_nm": 0.009, "abbe_number": null, "onset_of_direct_absorption_at_1_per_μm_eV": 2.64, "onset_above_band_gap_eV": 0.41, "onset_of_direct_absorption_at_10_per_μm_eV": 2.94, "direct_absorption_at_589_nm_per_μm": 0, "efficiency_of_an_ideal_solar_cell_0.5_μm_thick_by_direct_absorption_percent": 9.2}, "ground_state": {"method": "r²SCAN+rVV10", "program": "dft", "energy_above_hull_meV_per_atom": 35, "magnetic_order": "none"}, "notes_on_the_results": {"notes": ["Every transition is moved up by 0.39 eV, which makes the least direct gap 2.24 eV, as in HSE06. That is also its band gap, to within 0.02 eV.", "The transition across r²SCAN+rVV10's least direct gap, at Γ, is weak: its Kane energy 2|p|²/m is 0.12 eV, as a mean over polarisations (0.08 along a, 0.00 along b and 0.28 along c). That is summed over the 3 transitions within about 0.03 eV of the lowest. The first transition at that point whose mean Kane energy is 1 eV or more lies 0.53 eV higher.", "Direct absorption that is under 1 per μm, but can still matter in a thick piece, begins at the least direct gap of 2.24 eV.", "Some polarisation reaches 1 per μm at 2.59 eV, and at 2.69 eV all of them do, a spread of 0.10 eV. By axis, it is first reached at 2.59 eV along a, 2.69 eV along b and 2.61 eV along c.", "Up to 9 eV, the mean ε₂, smoothed, has a peak of 8.8 at 6.3 eV.", "The mean index rises by 0.2613 from 656 to 486 nm, for an Abbe number of 6.1, which doesn't count, since the crystal absorbs at or near those wavelengths.", "Sunlight (AM1.5G) offers 10.2 mA/cm² above the band gap of 2.22 eV, of which a film 500 nm thick on a mirror, with no reflection at its front, absorbs 5.2. With only the radiative loss of a perfect absorber with that gap, a film's efficiency would be 9.2%.", "Spin–orbit coupling, which is left out, narrows the least direct gap by 0.29 eV, and may move the onsets by as much. The absorption at 589 nm could then be much stronger."]}, "run_times": {"this_property": ["HSE06 single point with band energies (8 atoms, 45 k-points, bands at 4 k-points): 31 s on 16 vCPUs (AMD EPYC).", "r²SCAN+rVV10 single point with independent-particle optics, 2 runs (8 atoms, 54 k-points): 24 s (1 k-point for the optics, 38 empty bands) and 6.3 min (75 empty bands) on 4 vCPUs (AMD EPYC).", "Together these used 35 vCPU-minutes."]}}